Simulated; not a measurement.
{"formula": "SbF3", "space_group": "P4/nmm", "property": "Mössbauer parameters", "of": {"nucleus": "121Sb"}, "method": {"name": "r²SCAN+rVV10", "program": "dft", "known_error": "In our tests its isomer shifts missed 16 measured ones by 0.5 mm/s on average, and its quadrupole couplings missed 83 measured ones of various elements, three of them Sb's, by 10% in the median."}, "notes": ["The parameters are for atoms at rest. Velocities are for the γ ray of 37.13 keV. The coupling is eQVzz, for the ground level's tabulated quadrupole moment Q of −543 mb (Stone, IAEA, INDC(NDS)-0833, 2021).", "The isomer shift is against InSb, from the density at the nucleus by a straight line that is fitted to the measured shifts of 16 sites. In our tests that line put InSb itself at +0.47 mm/s, and not at zero. How well it ranks similar crystals hasn't been tested.", "Spin–orbit coupling is left out, which can move the gradients at and beside Sb. In our tests it moved some heavy elements' by next to nothing, and Bi's in Bi₂Se₃ by over half.", "The remaining notes are on the crystal's structure and ground state.", "The gap of a halide in r²SCAN+rVV10 is typically 25 to 35% too narrow, by our tests.", "With spin–orbit coupling a gap in r²SCAN+rVV10 is usually too narrow, so it needn't be nearer the real one than the gap without."], "values": {"sites": {"Sb": {"isomer_shift_mm_per_s": -7.46, "quadrupole_coupling_mm_per_s": 17.25, "Vzz_1e21_V_per_m2": -39.4, "asymmetry": 0, "Vzz_axis": "along c (towards a neighbouring F)"}}}, "structure": {"origin_choice": 2, "cell": {"a": 5.998, "c": 4.981}, "sites": [["Sb", "2c", 0.25, 0.25, 0.0684], ["F", "2c", 0.25, 0.25, 0.6859], ["F", "4d", 0, 0, 0]], "relaxed_in": "r²SCAN+rVV10", "starting_structure": "a calculated one from the Open Quantum Materials Database"}, "ground_state": {"method": "r²SCAN+rVV10", "program": "dft", "energy_above_hull_meV_per_atom": 94, "magnetic_order": "none"}, "notes_on_the_results": {"notes": ["By Löwdin's projections, Sb's valence shell holds 1.80 s and 1.44 p electrons, of which the p orbital along the axis of Vzz holds 0.61 electrons, and the two across it 0.41 each on average. These counts move charge from anions to cations, so they compare only between sites with like neighbours, and to about 0.03 electron. In our tests an imbalance of under 0.2 electron followed the gradient poorly. In a few test crystals an s electron was worth about −19 mm/s of shift, and a p electron +1.", "The remaining notes are on the crystal's structure and ground state.", "The crystal lies 94 meV per atom above another structure of this formula, a measured one (COD 1527327) in space group Ama2."]}, "run_times": {"this_property": ["r²SCAN+rVV10 single point with electric field gradients (8 atoms, 200 k-points): 8 s on 4 vCPUs (AMD EPYC).", "r²SCAN+rVV10 single point (8 atoms, 200 k-points): 10 s on 4 vCPUs (AMD EPYC).", "Together these used 72 vCPU-seconds."]}}